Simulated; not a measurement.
{"formula": "BaPbSi2O6", "space_group": "Cmcm", "property": "electric field gradients and quadrupole couplings", "method": {"name": "r²SCAN", "program": "dft", "known_error": "In our tests on 74 crystals, 83 quadrupole couplings of various elements lay typically 10% from the measured ones, and within 25% four times in five, though small ones can be far off."}, "notes": ["The gradients are for atoms at rest. Vzz is the tensor's principal value of largest size. A coupling is the size of eQVzz/h, for the isotope's tabulated quadrupole moment Q (Stone, IAEA, INDC(NDS)-0833, 2021). A site's number counts its element's sites in the structure's order.", "Spin–orbit coupling is left out, which can move the gradients at and beside Pb. In our tests it moved some heavy elements' by next to nothing, and Bi's in Bi₂Se₃ by over half.", "We haven't compared a gradient at Pb with measurement, so the known error doesn't cover it.", "The remaining notes are on the crystal's structure and ground state.", "The gap in r²SCAN is typically 20 to 30% too narrow, by our tests.", "With spin–orbit coupling a gap in r²SCAN is usually too narrow, so it needn't be nearer the real one than the gap without."], "caution": "Some of these results are doubtful; see the notes after them.", "values": {"sites": {"Ba": {"Vzz_1e21_V_per_m2": -9.68, "asymmetry": 0.08, "isotope": "137Ba", "quadrupole_coupling_size_MHz": 55.3, "highest_NQR_line_MHz": 27.7}, "Pb": {"Vzz_1e21_V_per_m2": -10.4, "asymmetry": 0.03}, "Si": {"Vzz_1e21_V_per_m2": -3.04, "asymmetry": 0.85}, "O1": {"Vzz_1e21_V_per_m2": 9.15, "asymmetry": 0.07, "Vzz_axis": "towards a neighbouring Si", "isotope": "17O", "quadrupole_coupling_size_MHz": 5.66, "highest_NQR_line_MHz": 1.7}, "O2": {"Vzz_1e21_V_per_m2": 8.25, "asymmetry": 0.1, "Vzz_axis": "along c (towards a neighbouring Si)", "isotope": "17O", "quadrupole_coupling_size_MHz": 5.1, "highest_NQR_line_MHz": 1.53}, "O3": {"Vzz_1e21_V_per_m2": 4.63, "asymmetry": 0.62, "Vzz_axis": "at 19° to its shortest bond (to Si)", "isotope": "17O", "quadrupole_coupling_size_MHz": 2.87, "highest_NQR_line_MHz": 0.807}}}, "structure": {"cell": {"a": 5.527, "b": 15.481, "c": 7.326}, "sites": [["Ba", "4c", 0, 0.281, 0.25], ["Pb", "4c", 0, 0.5743, 0.25], ["Si", "8f", 0, 0.1043, 0.5298], ["O", "4a", 0, 0, 0], ["O", "4c", 0, 0.876, 0.25], ["O", "16h", 0.2422, 0.1476, 0.0504]], "relaxed_in": "r²SCAN", "starting_structure": "a measured one from the Crystallography Open Database"}, "ground_state": {"method": "r²SCAN", "program": "dft", "energy_above_hull_meV_per_atom": 0, "magnetic_order": "none"}, "notes_on_the_results": {"notes": ["By Löwdin's projections, O1's p orbital along the axis of Vzz holds 1.59 electrons, and the two across it 1.82 each on average; O2's p orbital along the axis of Vzz holds 1.60 electrons, and the two across it 1.81 each on average; O3's p orbital along the axis of Vzz holds 1.62 electrons, and the two across it 1.75 each on average. These counts move charge from anions to cations, so they compare only between sites with like neighbours, and to about 0.03 electron. In our tests such counts followed large changes of a gradient, but not always those of about 10%.", "Where the asymmetry is near 1, Vzz's sign and axis say little."]}, "run_times": {"this_property": ["r²SCAN single point with electric field gradients (20 atoms, 144 k-points): 22 s on 4 vCPUs (AMD EPYC).", "r²SCAN single point (20 atoms, 144 k-points): 37 s on 4 vCPUs (AMD EPYC).", "Together these used 3.9 vCPU-minutes."]}}